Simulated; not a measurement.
{"material": "amorphous SiO₂/largely crystalline HfO₂ with an oxide layer of 75% Tb and 25% Ca", "family": "dipole layers between amorphous silica and largely crystalline hafnia", "design": {"dopant": "Tb", "codopant": "Ca", "share": 25}, "added_cations_1e14_per_cm2": {"Ca": 1.81, "Tb": 5.44}, "method": "Learned potentials made this structure. NEP89 quenched the two films, and PET-MAD relaxed them, and then, with every mass set to 25 u, melted the middle of the stack at 5000 K, held it at 3200 K for 4.5 ps, cooled it to 1400 K in 9 ps and then to 100 K, and relaxed it. r²SCAN in our DFT code at 500 eV (PAW, Γ point, dipole correction) then relaxed it for up to 12 steps, towards 0.12 eV/Å. Atoms tagged 0 stayed where the potentials put them, and those tagged 2 moved as one body. The undoped stacks' and crystalline oxides' values were calculated beforehand in our DFT code, with the same PAW files. A threshold shift is the vacuum step of a blank, which is the same stack with a layer of HfO₂, less this stack's. The learned potential is poor for open 4f shells, so it melted Y in place of Tb, and only the DFT relaxation tells the two apart. There Tb is trivalent, with its 4f electrons held in the core, so their levels are left out of the gap.", "check_against_measurements": "This method missed its check: for six elements, differences between mean shifts were 0.32 V off, where 0.25 was allowed and predicting no change gives 0.44. That supports a large change's direction, and not its size. The other quantities are unchecked. No measured shift was compared for Ca. No measured shift was compared for Tb.", "limits": "There is no silicon channel, gate metal or fixed charge, and the layer was put at the interface by hand. The potentials have no explicit long-range electrostatics. PET-MAD's energies favour large dipoles more than r²SCAN's do, so it probably exaggerates differences between layers. The slab's free faces can set its gap. The melt's height is fixed by an assumed volume for each oxide, which the added thickness mostly repeats.", "note": "This is one small glass. Its step scatters from glass to glass by 0.6 to 1.2 V, depending on the layer, so only the mean of many is a prediction. A state's shares are as our DFT code divides it among the atoms, and another division would give other shares.", "caution": "Some of these results are doubtful; see the notes after them.", "zero_of_the_shifts": "The blank only adds HfO₂ to HfO₂, which should shift nothing, yet its vacuum step lies 0.26 ± 0.05 V from that of the stack with no layer, for an unknown cause. So the zero of these shifts is unsure by about that much, and those from the blank were mostly more negative than the measured ones.", "threshold_shift_of_all_cells_V": {"mean": -0.544, "standard_error": 0.074, "cells": 127, "mean_from_the_stack_with_no_layer": -0.282}, "r2SCAN": {"vacuum_step_hafnia_less_silica_eV": -1.592, "slab_gap_eV": 3.53, "highest_filled_state_shares": {"Si": 0.0, "O": 0.94, "Hf": 0.01, "Tb": 0.03, "Ca": 0.02}, "lowest_empty_state_shares": {"Si": 0.0, "O": 0.39, "Hf": 0.6, "Tb": 0.01, "Ca": 0.0}, "threshold_shift_V": -0.024, "largest_force_left_eV_per_angstrom": 0.165, "dopants": {"Ca": {"effective_coordination_number": 4.55, "oxygen_bond_angstrom": 2.357, "share_of_its_oxygens_on_Si": 0.5, "share_of_its_oxygens_on_Hf": 0.4}, "Tb": {"effective_coordination_number": 5.24, "oxygen_bond_angstrom": 2.282, "share_of_its_oxygens_on_Si": 0.37, "share_of_its_oxygens_on_Hf": 0.7}}, "Si_O_Si_bridges": 43, "oxygens_on_one_Si": 10, "O_O_bonds": 0}, "structure_from_the_learned_potentials": {"cell_angstrom": [10.5, 10.5, 29.0], "elements": "Si O Si O O O O O O Si O O O O Si Si O Si O Si O O O O Si O Si Si O O Si O O Si Si Si O O O Si O Si O O O Si Si Si Si O O O O O O O O O O O Si Si O O Si O O Si O O O O Hf O O O O O O O O O O O Hf Hf Hf O Hf O O O O O Hf Hf O O Hf O Hf O O O Hf O O O O Hf Hf O O Hf O O O O Hf Hf O O Hf Hf O O Hf O O Hf O O O Hf Hf O O O Hf O Hf O Hf O Tb Ca Tb O O O Ca O Tb O O O O O Tb O Tb O Tb", "tags": "1110101011001010111000011000011000001001101011011110011011100010000111001111212221121112122211122121222212112221222121112112111221111221122122221111111111111111111", "positions_angstrom": [[6.35, 9.525, 10.74], [0.719, 1.82, 12.784], [2.179, 8.553, 11.516], [9.895, 1.526, 6.154], [0.123, 0.875, 10.331], [2.95, 8.216, 5.432], [3.373, 8.203, 12.553], [3.954, 6.67, 8.857], [8.972, 3.47, 12.561], [0.226, 0.5, 11.899], [7.539, 0.433, 5.386], [5.524, 9.154, 5.357], [1.096, 7.356, 11.665], [8.316, 4.594, 7.798], [4.095, 6.678, 12.816], [4.426, 3.384, 8.68], [3.767, 1.815, 12.54], [7.189, 4.764, 8.964], [1.937, 2.715, 10.341], [0.412, 2.685, 6.697], [1.203, 8.597, 7.343], [1.874, 0.763, 8.321], [1.94, 2.366, 6.281], [6.968, 6.28, 9.622], [6.653, 6.712, 11.187], [10.326, 4.081, 6.132], [7.068, 9.426, 5.827], [8.041, 10.284, 8.427], [0.317, 2.795, 8.326], [5.428, 8.609, 9.82], [0.66, 2.114, 14.435], [9.375, 7.399, 7.377], [2.1, 6.208, 6.926], [9.219, 7.242, 5.76], [4.06, 9.236, 6.086], [2.875, 1.327, 7.131], [1.234, 0.752, 15.059], [3.12, 4.274, 8.351], [8.546, 5.795, 5.435], [8.586, 4.581, 11.522], [4.922, 6.93, 14.136], [1.636, 7.568, 6.153], [7.014, 8.313, 11.677], [5.764, 4.244, 8.326], [7.786, 3.948, 10.231], [5.089, 1.84, 11.584], [8.265, 1.59, 6.262], [4.064, 8.262, 9.084], [0.37, 6.6, 10.422], [4.721, 2.774, 10.233], [7.608, 10.166, 9.955], [0.289, 7.352, 5.227], [3.415, 0.221, 6.088], [9.895, 5.451, 10.953], [2.793, 8.735, 10.01], [9.588, 9.929, 8.091], [6.353, 2.328, 12.41], [5.43, 0.204, 11.324], [9.353, 0.013, 12.568], [7.849, 1.303, 7.841], [10.303, 8.498, 8.141], [2.657, 5.803, 8.401], [1.478, 5.909, 9.485], [7.112, 9.356, 7.459], [8.732, 4.411, 6.254], [4.313, 8.902, 7.638], [8.168, 8.371, 5.226], [1.086, 1.805, 9.367], [1.498, 9.928, 12.091], [10.281, 7.906, 9.644], [4.19, 2.051, 7.777], [7.878, 3.098, 5.761], [2.459, 4.675, 15.982], [5.882, 8.407, 16.538], [6.842, 2.792, 16.018], [7.872, 0.604, 20.157], [0.897, 4.227, 23.773], [4.313, 0.45, 20.163], [4.399, 4.228, 23.773], [0.898, 9.477, 23.774], [9.65, 1.818, 21.764], [3.791, 8.329, 18.792], [4.913, 2.706, 18.624], [7.898, 9.476, 23.773], [6.039, 1.344, 19.559], [4.852, 2.646, 16.581], [6.348, 6.541, 19.465], [4.4, 9.476, 23.774], [2.599, 6.555, 19.413], [6.149, 9.793, 21.954], [6.147, 1.82, 21.764], [9.65, 9.793, 21.953], [8.166, 6.574, 15.183], [1.254, 8.19, 19.642], [9.824, 6.485, 16.247], [2.648, 8.326, 23.344], [4.395, 7.036, 23.711], [2.815, 9.109, 15.922], [9.65, 3.076, 23.346], [9.598, 4.507, 17.14], [4.399, 5.661, 22.243], [7.901, 4.227, 23.774], [7.901, 7.034, 23.714], [4.4, 1.786, 23.721], [9.711, 4.626, 19.197], [2.648, 4.545, 21.955], [7.56, 8.136, 19.186], [2.737, 2.998, 17.092], [9.65, 4.54, 21.951], [6.149, 3.076, 23.347], [9.65, 8.325, 23.345], [9.809, 6.631, 18.331], [0.899, 7.034, 23.718], [4.4, 0.414, 22.248], [2.643, 7.072, 21.76], [4.406, 5.894, 20.106], [0.9, 1.786, 23.72], [0.897, 5.52, 20.126], [8.643, 2.793, 16.778], [2.609, 9.65, 19.759], [2.651, 1.824, 21.766], [6.313, 5.656, 17.817], [9.664, 1.227, 19.412], [2.649, 3.078, 23.348], [1.042, 0.529, 20.164], [9.739, 9.675, 18.748], [4.364, 9.593, 17.012], [6.15, 4.544, 21.956], [6.15, 7.069, 21.762], [9.518, 7.99, 19.703], [8.036, 5.587, 20.13], [0.416, 2.942, 19.237], [6.09, 0.251, 17.947], [7.9, 0.411, 22.246], [0.898, 5.663, 22.244], [8.357, 2.907, 18.869], [4.44, 4.436, 15.668], [7.899, 1.784, 23.716], [0.9, 0.413, 22.247], [0.966, 5.931, 15.413], [7.901, 5.66, 22.244], [9.652, 7.069, 21.762], [6.149, 8.326, 23.344], [2.65, 9.797, 21.957], [2.536, 2.32, 19.157], [3.205, 10.471, 14.022], [6.07, 6.26, 15.763], [4.439, 0.845, 15.844], [9.672, 2.45, 14.994], [2.498, 5.708, 17.709], [8.5, 8.66, 13.781], [5.107, 6.456, 11.532], [8.01, 1.683, 13.543], [9.821, 8.52, 16.096], [7.64, 5.817, 12.117], [3.079, 5.444, 12.789], [1.691, 3.355, 14.491], [2.584, 0.244, 18.106], [7.807, 9.611, 16.984], [7.774, 10.366, 14.957], [2.383, 3.474, 12.25], [9.493, 1.069, 17.339], [0.889, 9.922, 16.692]]}, "structure_after_r2SCAN": {"cell_angstrom": [10.5, 10.5, 29.0], "elements": "Si O Si O O O O O O Si O O O O Si Si O Si O Si O O O O Si O Si Si O O Si O O Si Si Si O O O Si O Si O O O Si Si Si Si O O O O O O O O O O O Si Si O O Si O O Si O O O O Hf O O O O O O O O O O O Hf Hf Hf O Hf O O O O O Hf Hf O O Hf O Hf O O O Hf O O O O Hf Hf O O Hf O O O O Hf Hf O O Hf Hf O O Hf O O Hf O O O Hf Hf O O O Hf O Hf O Hf O Tb Ca Tb O O O Ca O Tb O O O O O Tb O Tb O Tb", "tags": "1110101011001010111000011000011000001001101011011110011011100010000111001111212221121112122211122121222212112221222121112112111221111221122122221111111111111111111", "positions_angstrom": [[6.378, 9.506, 10.743], [1.022, 1.883, 12.67], [2.262, 8.539, 11.52], [9.895, 1.526, 6.154], [0.197, 0.906, 10.312], [2.95, 8.216, 5.432], [3.454, 8.194, 12.56], [3.954, 6.67, 8.857], [9.115, 3.528, 12.537], [0.421, 0.564, 11.866], [7.539, 0.433, 5.386], [5.524, 9.154, 5.357], [1.175, 7.339, 11.672], [8.316, 4.594, 7.798], [4.302, 6.782, 12.925], [4.426, 3.384, 8.68], [3.956, 1.926, 12.526], [7.196, 4.755, 8.963], [2.061, 2.722, 10.257], [0.412, 2.685, 6.697], [1.203, 8.597, 7.343], [1.874, 0.763, 8.321], [1.94, 2.366, 6.281], [6.968, 6.274, 9.609], [6.668, 6.692, 11.173], [10.326, 4.081, 6.132], [7.068, 9.426, 5.827], [8.041, 10.284, 8.427], [0.317, 2.795, 8.326], [5.45, 8.613, 9.813], [1.08, 2.137, 14.316], [9.375, 7.399, 7.377], [2.1, 6.208, 6.926], [9.219, 7.242, 5.76], [4.06, 9.236, 6.086], [2.875, 1.327, 7.131], [1.734, 0.802, 14.913], [3.12, 4.274, 8.351], [8.546, 5.795, 5.435], [8.616, 4.594, 11.51], [5.278, 7.218, 14.081], [1.636, 7.568, 6.153], [7.057, 8.281, 11.636], [5.764, 4.244, 8.326], [7.821, 3.951, 10.22], [5.252, 1.855, 11.548], [8.265, 1.59, 6.262], [4.092, 8.255, 9.076], [0.394, 6.629, 10.424], [4.782, 2.798, 10.234], [7.611, 10.187, 9.959], [0.289, 7.352, 5.227], [3.415, 0.221, 6.088], [9.861, 5.543, 10.932], [2.831, 8.722, 10.006], [9.588, 9.929, 8.091], [6.559, 2.288, 12.305], [5.443, 0.172, 11.366], [9.571, 0.116, 12.567], [7.849, 1.303, 7.841], [10.303, 8.498, 8.141], [2.657, 5.803, 8.401], [1.5, 5.897, 9.513], [7.112, 9.356, 7.459], [8.732, 4.411, 6.254], [4.313, 8.902, 7.638], [8.168, 8.371, 5.226], [1.128, 1.829, 9.344], [1.643, 9.946, 12.043], [10.327, 7.941, 9.654], [4.19, 2.051, 7.777], [7.878, 3.098, 5.761], [3.118, 4.851, 15.492], [6.564, 8.409, 16.411], [7.424, 2.815, 15.675], [8.6, 0.628, 19.817], [1.677, 4.322, 23.427], [5.092, 0.584, 19.841], [5.179, 4.323, 23.427], [1.678, 9.572, 23.427], [10.43, 1.913, 21.418], [4.568, 8.444, 18.498], [5.576, 2.83, 18.277], [8.679, 9.571, 23.426], [6.812, 1.551, 19.222], [5.408, 2.721, 16.238], [7.108, 6.665, 19.097], [5.18, 9.571, 23.427], [3.388, 6.66, 18.996], [6.929, 9.888, 21.607], [6.927, 1.915, 21.418], [10.43, 9.888, 21.606], [8.728, 6.628, 14.82], [2.045, 8.298, 19.257], [10.344, 6.545, 15.952], [3.428, 8.421, 22.998], [5.175, 7.131, 23.365], [3.452, 9.148, 15.706], [10.43, 3.172, 23.0], [10.136, 4.597, 16.881], [5.179, 5.756, 21.897], [8.681, 4.322, 23.428], [8.681, 7.13, 23.368], [5.18, 1.881, 23.374], [10.435, 4.74, 18.901], [3.428, 4.64, 21.609], [8.376, 8.225, 18.895], [3.396, 3.167, 16.72], [10.43, 4.636, 21.605], [6.929, 3.171, 23.001], [10.43, 8.42, 22.998], [10.584, 6.72, 18.024], [1.679, 7.13, 23.371], [5.18, 0.509, 21.902], [3.423, 7.167, 21.414], [5.179, 5.998, 19.744], [1.68, 1.881, 23.373], [1.69, 5.604, 19.76], [9.149, 2.892, 16.604], [3.412, 9.776, 19.438], [3.431, 1.919, 21.419], [7.175, 5.691, 17.498], [10.38, 1.302, 19.119], [3.429, 3.173, 23.002], [1.806, 0.639, 19.82], [10.549, 9.763, 18.448], [5.069, 9.69, 16.69], [6.93, 4.639, 21.609], [6.93, 7.164, 21.415], [10.345, 8.077, 19.402], [8.781, 5.691, 19.804], [1.074, 3.03, 18.852], [6.727, 0.398, 17.661], [8.68, 0.506, 21.9], [1.678, 5.758, 21.898], [8.932, 2.975, 18.686], [5.143, 4.493, 15.295], [8.679, 1.88, 23.369], [1.68, 0.508, 21.901], [1.505, 6.048, 15.193], [8.681, 5.755, 21.898], [10.432, 7.164, 21.416], [6.929, 8.421, 22.997], [3.43, 9.892, 21.61], [3.243, 2.431, 18.805], [3.667, 10.486, 13.819], [6.661, 6.315, 15.468], [5.06, 0.898, 15.477], [10.104, 2.473, 14.849], [3.344, 5.897, 17.255], [8.904, 8.724, 13.686], [5.109, 6.435, 11.529], [8.204, 1.748, 13.594], [10.357, 8.585, 15.83], [7.602, 5.764, 12.119], [3.397, 5.474, 13.24], [2.067, 3.414, 14.332], [3.368, 0.36, 17.788], [8.474, 9.684, 16.885], [8.132, 10.368, 14.866], [2.635, 3.572, 12.112], [10.001, 1.151, 17.112], [1.525, 9.87, 16.504]]}, "notes_on_the_results": {"known_limit": "Where our DFT code holds a lanthanide's 4f shell in the core, it uses pslibrary's PAW files with an added f projector. That projector was set by agreement with VASP, so a repeat in VASP isn't wholly independent. "}, "run_times": ["melt and quench of 2 cells with the learned potential PET-MAD, 64 runs (163 atoms): 2,043 to 5,479 s each on 4 vCPUs (AMD EPYC, Intel Xeon).", "r²SCAN relaxation in our DFT code, 127 runs (163 atoms): 131 to 1,026 s each on 16 vCPUs (AMD EPYC, Intel Xeon).", "HSE06 single point in our DFT code, 4 runs (163 atoms): 568 to 912 s each on 16 vCPUs (AMD EPYC, Intel Xeon)."]}